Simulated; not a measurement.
{"formula": "Mg3Au2", "space_group": "P-3m1", "property": "orbital make-up of the electronic states", "method": {"name": "r²SCAN, with Löwdin's projections of the states", "program": "our DFT code", "known_error": "In our tests on 61 crystals, our DFT code and VASP agreed within 0.05 eV on a centre and 1 point on a share nine times in ten, but another choice of orbitals often changes a share by 10 to 60% of itself, and typically moves a centre by 0.1 eV, or by 0.3 for an early metal's d and 0.7 for a metal's p."}, "notes": ["Our DFT code projects the states on free atoms' orbitals, made orthogonal by Löwdin's method, and our own script averages over energy, so counts and shares are approximate.", "A shell's centre is the mean energy of the middle 80% of its filled states, over all its element's atoms, and its marks are the means around their 10% and 90% points. Its count includes its share of the bonds, so a formally empty shell has one too.", "Energies are from the Fermi level, and states are counted down to −12 eV. A shell may have gaps between its marks, so its centre is a mean and needn't be a level. Weight in a distant band can pull a mark far out, and the centre too.", "Densities of states are of both spins, and are converged to about 5%, except beside narrow peaks and in dips. Those at the Fermi level are averaged over about 0.1 eV, so beside a steep edge they take in its tail.", "These states are calculated without spin–orbit coupling, which would split Au 5d."], "caution": "Some of these results are doubtful; see the notes after them.", "values": {"filled_shells": {"Au 5d": {"electrons_per_atom": 9.8, "centre_eV": -5.04, "lower_mark_eV": -5.9, "upper_mark_eV": -4.1}}, "states_at_the_fermi_level_per_eV_per_atom": 0.4, "mean_states_per_eV_per_atom_in_ranges_from_the_fermi_level": {"−1.5 to 0 eV": 0.34, "−0.3 to 0 eV": 0.41, "0 to 0.3 eV": 0.36, "0 to 1.5 eV": 0.25}, "shares_at_the_fermi_level_percent": {"Au 5d": 3, "the rest": 97}, "states_at_the_fermi_level_per_eV_per_atom_of_its_element": {"Au 5d": 0.034}}, "structure": {"cell": {"a": 4.54, "c": 5.589}, "sites": [["Mg", "1a", 0, 0, 0], ["Mg", "2d", "1/3", "2/3", 0.3468], ["Au", "2d", "1/3", "2/3", 0.8363]], "relaxed_in": "r²SCAN", "starting_structure": "a calculated one from the Alexandria database"}, "ground_state": {"method": "r²SCAN", "program": "our DFT code", "energy_above_hull_meV_per_atom": 12, "magnetic_order": "none"}, "notes_on_the_results": {"notes": ["Within 1.5 eV of the Fermi level the density of states, per eV and atom and averaged over about 0.1 eV, is highest (0.42) at −0.15 eV. It stays above half of that from −1.88 to +0.88 eV, which reaches beyond those 1.5 eV. Within 1.5 eV of the Fermi level it is lowest (0.17) at the upper end of that range.", "The rest of the states lies in shells that aren't named, such as most elements' outer s, or in no orbital, as between the atoms. At the Fermi level it is so large that the named shells are a poor description. Most metals' empty p shells aren't projected on, so their neighbours' counts and shares take in part of that weight.", "The remaining notes are on the crystal's structure and ground state.", "Learned potentials relaxed some other structures of this formula and put them higher, and DFT didn't calculate them, so one may still be lower."]}, "run_times": {"this_property": ["Our DFT code, r²SCAN single point with density of states (5 atoms, 567 k-points, 3,468-point k-mesh for the density of states): 29 s on 4 vCPUs (AMD EPYC)."]}}